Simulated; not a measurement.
{"formula": "KSi2P3", "space_group": "C2/c", "property": "band gap", "method": {"name": "HSE06, without phonons or spin–orbit coupling, but for the values that name the coupling", "program": "dft", "known_error": "In our tests on 150 semiconductors to which it gave 1 to 4 eV, HSE06 missed the measured gap by 0.3 eV on average, and was up to about 1 eV too narrow in ionic ones."}, "notes": ["HSE06's band edges were sought on its k-mesh, at points where the ground state's bands lie at or near their edges, and where its own levels pointed to a narrower gap. So a place that symmetry doesn't fix is usually taken from those bands, and is only rough.", "Coordinates of k are in the reciprocal axes of the conventional cell."], "structure": {"cell": {"a": 10.17, "b": 10.169, "c": 21.15, "beta": 96.91}, "sites": [["K", "8f", 0.0791, 0.1877, 0.0678], ["K", "8f", 0.1703, 0.4371, 0.432], ["Si", "4e", 0, 0.0605, 0.25], ["Si", "4e", 0, 0.5643, 0.25], ["Si", "8f", 0.0311, 0.1876, 0.874], ["Si", "8f", 0.2191, 0.4376, 0.6265], ["Si", "8f", 0.2481, 0.1876, 0.75], ["P", "8f", 0.0786, 0.3129, 0.5637], ["P", "8f", 0.1019, 0.4306, 0.185], ["P", "8f", 0.1155, 0.0554, 0.6838], ["P", "8f", 0.1345, 0.1942, 0.3151], ["P", "8f", 0.1487, 0.3197, 0.8162], ["P", "8f", 0.1719, 0.0624, 0.9364]], "relaxed_in": "r²SCAN", "starting_structure": "a measured one from the Crystallography Open Database"}, "values": {"band_gap_eV": 1.68, "gap_type": "indirect", "valence_top_at": "near k = (0.33, 0.33, 0)", "conduction_bottom_at": "Γ", "least_direct_gap_eV": 1.77, "least_direct_gap_at": "Γ", "band_gap_with_spin_orbit_eV": 1.68}, "ground_state": {"method": "r²SCAN", "program": "dft", "energy_above_hull_meV_per_atom": 0, "band_gap_eV": 1.23, "magnetic_order": "none"}, "notes_on_the_results": {"notes": ["At their nearest, the two edges' k-points lie 0.29 Å⁻¹ apart.", "Spin–orbit coupling doesn't change the gap in r²SCAN on this structure, and so is taken not to change HSE06's."]}, "run_times": {"this_property": ["HSE06 single point with band energies (48 atoms, 9 k-points, bands at 6 k-points): 98 s on 32 vCPUs (AMD EPYC).", "r²SCAN+SOC single point with band energies (48 atoms, 15 k-points, with a search for the band edges over many further k-points): 53 s on 16 vCPUs (AMD EPYC).", "Together these used 66 vCPU-minutes.", "Of these, the runs added for a study of the band edges with spin–orbit coupling (methods run: r²SCAN+SOC) used 14 vCPU-minutes.", "A calculation may also rest on runs that weren't added for it."]}}